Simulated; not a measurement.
{"formula": "Pb2ZrTiO6", "space_group": "R3m", "property": "a dopant's or impurity's charge states, levels and formation energy", "of": {"defect": "P on Pb's site", "site": ["Pb", "3a", 0, 0, 0]}, "series": ["Guests on Pb's site in Pb2ZrTiO6 (R3m)", "P on Pb's site in different crystals"], "results": {"r²SCAN": {"method": {"name": "r²SCAN supercell at one k-point, searched from several starting structures in PBEsol, corrected for its size, and set against HSE06's band edges, with the energies of the states that are stable or nearly so from a larger supercell of 130 atoms", "program": "VASP 6.6.1 for the supercells and the alignment of the band edges, and our DFT code for the host's permittivities, gap in HSE06 and competing phases, with our own scripts for the search, the relaxations and the size correction", "known_error": "As it's run here, 16 levels of single donors were 0.12 eV from measured ones on average, or 39% of their mean depth. It gave no value for 4 more, which may be the harder ones. The tests of the method as it's run here weren't blind: the calculation, and our rules for which values count, were refined after results on those cases had been seen, though nothing was fitted to them. With earlier builds and no larger supercell, a blind test missed our pass mark on 20 donors, whose depths were 0.15 eV from measured ones on average (75% of the mean depth). Formation energies were checked only for 8 interstitial 3d metals in Si, and were 0.43 eV (16%) from measured ones on average, and mostly too low.", "formation_energies": "They are VASP's, all lowered by 0.05 eV, which is our DFT code's difference from it on single points at a charge of +1, each with its own elements. That is because VASP's PAW files here are lighter."}, "values": {"host_band_gap_in_HSE06_eV": 3.88, "stable_charges": null, "transition_levels": [{"charges": "+3/+1", "above_valence_band_eV": null, "below_conduction_band_eV": null}, {"charges": "+1/0", "above_valence_band_eV": null, "below_conduction_band_eV": null}, {"charges": "0/-1", "above_valence_band_eV": null, "below_conduction_band_eV": null}], "formation_energy_with_fermi_level_at_valence_band_top_eV": {"+3": null, "+1": 1.18, "0": null, "-1": 8.3}, "formation_energy_with_fermi_level_in_mid_gap_eV": null, "growth_for_these_energies": {"favours_the_defect": "most", "chemical_potentials_from_elements_at_0_K_eV": {"P": -3.52, "Pb": 0.0}, "in_equilibrium_with": ["the phases into which the crystal would decompose, in its place", "elemental Pb", "solid PbO from the Materials Project", "solid Pb₈O₅(PO₄)₂ from the Materials Project"]}, "unpaired_electrons": {"+3": 0, "+1": 0, "0": 1, "-1": 0}}, "bader_charges": {"method": "Bader's partition of r²SCAN's density in our DFT code, on VASP's structures and spins, in units of e. They are usually much smaller than formal charges.", "by_the_cell's_charge": {"+3": {"guest": 3.87, "atom_that_it_replaces": 1.39, "nearest_neighbours": [{"element": "O", "count": 4, "mean_charge": -1.54, "in_the_perfect_crystal": -1.3}]}, "+1": {"guest": 2.31, "atom_that_it_replaces": 1.39, "nearest_neighbours": [{"element": "O", "count": 3, "mean_charge": -1.5, "in_the_perfect_crystal": -1.31}]}, "−1": {"guest": 1.11, "atom_that_it_replaces": 1.39, "nearest_neighbours": [{"element": "O", "count": 2, "mean_charge": -1.49, "in_the_perfect_crystal": -1.3}]}}}, "second_code": {"method": "Our DFT code repeated the stable states in r²SCAN as single points on VASP's structures and spins, with its own PAW files and its own energies of the elements. It then searched each for a lower electronic state, with the spin free and the atoms held. The structures, the band edges, any change in a larger supercell and any hydrogen-like estimate are taken from the first calculation, so those aren't checked. For a localised carrier only the closed shell at its structure was repeated, since its energy is taken from that.", "search_by_charge": {"+3": "It found no state more than 0.05 eV lower.", "+1": "It found no state more than 0.05 eV lower.", "−1": "It found no state more than 0.05 eV lower."}}}, "HSE06": {"method": {"name": "HSE06 supercell at one k-point, with the atoms relaxed from where r²SCAN left them after a search in PBEsol, and also from where the other hybrid did, and corrected for its size, with r²SCAN's changes of energy in a larger supercell of 130 atoms", "program": "Our DFT code, after the semilocal runs in VASP 6.6.1, with our own scripts for the search, the relaxations and the size correction", "known_error": "As it's run here, 19 levels of single donors were 0.10 eV from measured ones on average, or 32% of their mean depth. It gave no value for 1 more, which may be the harder ones. The tests of the method as it's run here weren't blind: the calculation, and our rules for which values count, were refined after results on those cases had been seen, though nothing was fitted to them. With an earlier build of VASP, no larger supercell and the atoms held, a blind test missed our pass mark on 20 donors, whose depths were 0.13 eV from measured ones on average (59% of the mean depth)."}, "values": {"host_band_gap_eV": 3.92, "stable_charges": null, "transition_levels": [{"charges": "+3/+1", "above_valence_band_eV": null, "below_conduction_band_eV": null}, {"charges": "+1/0", "above_valence_band_eV": null, "below_conduction_band_eV": null}]}}, "DD-RSH-CAM": {"method": {"name": "DD-RSH-CAM supercell at one k-point, with the atoms relaxed from where r²SCAN left them after a search in PBEsol, and also from where the other hybrid did, and corrected for its size, with r²SCAN's changes of energy in a larger supercell of 130 atoms", "program": "Our DFT code, after the semilocal runs in VASP 6.6.1, with our own scripts for the search, the relaxations and the size correction", "known_error": "As it's run here, 20 levels of single donors were 0.15 eV from measured ones on average, or 50% of their mean depth, and mostly too deep. The tests of the method as it's run here weren't blind: the calculation, and our rules for which values count, were refined after results on those cases had been seen, though nothing was fitted to them. With an earlier build of VASP, no larger supercell and the atoms held, a blind test missed our pass mark on 17 donors, whose depths were 0.19 eV from measured ones on average (79% of the mean depth)."}, "values": {"host_band_gap_eV": 4.42, "stable_charges": null, "transition_levels": [{"charges": "+3/+1", "above_valence_band_eV": null, "below_conduction_band_eV": null}, {"charges": "+1/0", "above_valence_band_eV": null, "below_conduction_band_eV": null}]}}}, "agreement": "No functional gave this defect settled charges or levels, so there are none to compare.", "explaining_quantities": {"about": "These are for the first supercell, and the charges that came out stable, except those whose energy is only an estimate. Each functional relaxes from the last one's structure, and stops once it's predicted to gain under 8 meV more (16 in r²SCAN, after its first step), so distances may be a few hundredths of an Å off its own minimum, or still the last one's. One k-point can split bonds that should be equal, by as much as 6% for a soft centre in a narrow gap, and so a splitting of that size doesn't show a real distortion. A guest's move off its site may be false too. Orbitals are Kohn–Sham ones at the supercell's one k-point, which misses the band edges, and count from that functional's own valence-band top with no correction for the cell's charge, so they aren't transition levels. The nearest atoms needn't all be bonded.", "host_band_edges_on_r²SCAN's_structure_with_the_mean_potentials_aligned": {"r²SCAN": {"valence_band_top_eV": 0.0, "conduction_band_bottom_eV": 2.99}, "HSE06": {"valence_band_top_eV": -0.43, "conduction_band_bottom_eV": 3.45}}, "host_static_permittivity_in_r²SCAN_principal_values": [30.0, 177.4, 177.4], "r²SCAN": {"moments_and_shares": "within VASP's atomic spheres", "nearest_atoms_of_the_replaced_atom_Å": {"O": [2.47, 2.47, 2.47, 2.91, 2.91, 2.91, 2.92, 2.92, 2.93]}, "by_charge": {"+3": {"is_settled": false, "nearest_atoms_Å": {"O": [1.51, 1.52, 1.57, 1.58, 3.15, 3.45], "Ti": [2.71], "Zr": [2.95, 3.37]}, "guest_off_its_site_Å": 1.11, "largest_move_of_a_host_atom_Å": 1.37, "the_cell's_moment_μB": 0, "highest_filled_orbital": {"eV": -0.23, "percent_on_the_guest": 0}, "lowest_empty_orbital": {"eV": 2.88, "percent_on_the_guest": 0}}, "+1": {"is_settled": false, "nearest_atoms_Å": {"O": [1.64, 1.64, 1.65, 3.23, 3.25, 3.26, 3.28, 3.28], "Ti": [2.68]}, "guest_off_its_site_Å": 0.83, "largest_move_of_a_host_atom_Å": 0.26, "the_cell's_moment_μB": 0, "highest_filled_orbital": {"eV": -0.05, "percent_on_the_guest": 34}, "lowest_empty_orbital": {"eV": 3.04, "percent_on_the_guest": 0}}, "0": {"is_settled": false, "nearest_atoms_Å": {"O": [1.64, 1.65, 1.65, 3.22, 3.26, 3.26, 3.27, 3.27], "Ti": [2.65]}, "guest_off_its_site_Å": 0.8, "largest_move_of_a_host_atom_Å": 0.3, "percent_of_the_trapped_carrier_on_the_guest": 0}, "-1": {"is_settled": false, "nearest_atoms_Å": {"O": [1.68, 1.69, 2.73, 2.76, 3.04], "Zr": [2.76, 2.98], "Pb": [3.14], "Ti": [3.17]}, "guest_off_its_site_Å": 1.07, "largest_move_of_a_host_atom_Å": 0.59, "the_cell's_moment_μB": 0, "highest_filled_orbital": {"eV": 2.26, "percent_on_the_guest": 36}, "lowest_empty_orbital": {"eV": 3.08, "percent_on_the_guest": 0}}}}, "HSE06": {"moments_and_shares": "Hirshfeld's and Voronoi's, in our DFT code", "nearest_atoms_of_the_replaced_atom_Å": {"O": [2.42, 2.43, 2.43, 2.92, 2.92, 2.92, 2.93, 2.93, 2.93]}, "by_charge": {"+3": {"is_settled": false, "nearest_atoms_Å": {"O": [1.51, 1.52, 1.57, 1.58, 3.18, 3.46], "Ti": [2.72], "Zr": [2.96, 3.38]}, "guest_off_its_site_Å": 1.1, "largest_move_of_a_host_atom_Å": 1.38, "the_cell's_moment_μB": 0, "highest_filled_orbital": {"eV": -0.27, "percent_on_the_guest": 0}, "lowest_empty_orbital": {"eV": 3.85, "percent_on_the_guest": 0}}, "+1": {"is_settled": false, "nearest_atoms_Å": {"O": [1.64, 1.65, 1.66, 3.24, 3.26, 3.27, 3.28, 3.28], "Ti": [2.68]}, "guest_off_its_site_Å": 0.79, "largest_move_of_a_host_atom_Å": 0.25, "the_cell's_moment_μB": 0, "highest_filled_orbital": {"eV": -0.17, "percent_on_the_guest": 38}, "lowest_empty_orbital": {"eV": 4.02, "percent_on_the_guest": 0}}, "0": {"is_settled": false, "nearest_atoms_Å": {"O": [1.64, 1.65, 1.65, 3.22, 3.25, 3.25, 3.26, 3.27], "Ti": [2.65]}, "guest_off_its_site_Å": 0.77, "largest_move_of_a_host_atom_Å": 0.29, "the_cell's_moment_μB": 1, "moment_on_the_guest_μB": 0.01, "highest_filled_orbital": {"eV": 2.2, "percent_on_the_guest": 1}, "lowest_empty_orbital": {"eV": 4.06, "percent_on_the_guest": 0}}}}, "DD-RSH-CAM": {"moments_and_shares": "Hirshfeld's and Voronoi's, in our DFT code", "nearest_atoms_of_the_replaced_atom_Å": {"O": [2.4, 2.41, 2.41, 2.93, 2.93, 2.93, 2.94, 2.94, 2.94]}, "by_charge": {"+3": {"is_settled": false, "nearest_atoms_Å": {"O": [1.5, 1.51, 1.55, 1.56, 3.25, 3.44], "Ti": [2.73], "Zr": [2.97, 3.38]}, "guest_off_its_site_Å": 1.1, "largest_move_of_a_host_atom_Å": 1.41, "the_cell's_moment_μB": 0, "highest_filled_orbital": {"eV": -0.31, "percent_on_the_guest": 0}, "lowest_empty_orbital": {"eV": 4.55, "percent_on_the_guest": 0}}, "+1": {"is_settled": false, "nearest_atoms_Å": {"O": [1.63, 1.63, 1.64, 3.26, 3.28, 3.28, 3.29, 3.3], "Ti": [2.66]}, "guest_off_its_site_Å": 0.81, "largest_move_of_a_host_atom_Å": 0.26, "the_cell's_moment_μB": 0, "highest_filled_orbital": {"eV": 0.0, "percent_on_the_guest": 47}, "lowest_empty_orbital": {"eV": 4.66, "percent_on_the_guest": 0}}, "0": {"is_settled": false, "nearest_atoms_Å": {"O": [1.62, 1.64, 1.64, 3.23, 3.26, 3.26, 3.26, 3.29], "Ti": [2.65]}, "guest_off_its_site_Å": 0.76, "largest_move_of_a_host_atom_Å": 0.28, "the_cell's_moment_μB": 1, "moment_on_the_guest_μB": 0.01, "highest_filled_orbital": {"eV": 1.55, "percent_on_the_guest": 1}, "lowest_empty_orbital": {"eV": 4.71, "percent_on_the_guest": 0}}}}}, "structure": {"host": {"relaxed_in": "r²SCAN", "relaxed_by": "our DFT code", "cell": {"a": 5.734, "c": 14.243}, "sites": [["Pb", "3a", 0, 0, 0], ["Pb", "3a", 0, 0, 0.4975], ["Zr", "3a", 0, 0, 0.7297], ["Ti", "3a", 0, 0, 0.2297], ["O", "9b", 0.1667, 0.8333, 0.2936], ["O", "9b", 0.1768, 0.8232, 0.7988]], "starting_structure": "a calculated one from the Materials Project"}, "defect_in_r²SCAN": {"supercell_vectors_Å": [[5.734, -6.621, -4.748], [-2.867, 8.276, -4.748], [5.734, 6.621, 4.748]], "the_16_nearest_atoms_from_the_guest_by_charge_Å": {"+3, not settled": [["O", 1.4, 0.54, -0.16], ["O", -1.08, -0.01, -1.07], ["O", 0.18, -1.37, 0.75], ["O", -0.65, 0.87, 1.15], ["Ti", 0.42, -0.08, 2.68], ["Zr", -2.42, 1.68, -0.13], ["O", -0.89, 2.71, -1.35], ["Zr", 0.47, -3.33, -0.25], ["O", -0.98, -2.86, -1.65], ["Pb", -2.62, -1.84, 1.29], ["O", 2.07, -2.51, -1.34], ["Pb", 0.27, 3.48, 1.1], ["Zr", 3.33, 1.52, -0.27], ["O", -0.92, -0.86, 3.53], ["O", 2.11, 2.63, -1.66], ["O", 0.7, 1.56, 3.42]], "+1, not settled": [["O", 1.19, 0.68, 0.89], ["O", -1.2, 0.67, 0.9], ["O", 0.0, -1.38, 0.9], ["Ti", -0.02, -0.03, 2.68], ["O", 1.47, 2.52, -1.39], ["O", -1.49, 2.54, -1.38], ["O", 2.94, 0.0, -1.41], ["O", -2.96, 0.0, -1.4], ["O", 1.47, -2.58, -1.39], ["O", -1.49, -2.59, -1.38], ["Zr", -0.01, -3.33, 0.01], ["Zr", -2.9, 1.64, 0.02], ["Zr", 2.91, 1.64, 0.03], ["O", 1.41, -0.86, 3.4], ["O", -0.01, 1.62, 3.42], ["Pb", 0.04, 3.53, 1.43]], "0, not settled": [["O", 1.22, 0.68, 0.87], ["O", -1.19, 0.72, 0.89], ["O", 0.01, -1.39, 0.89], ["Ti", -0.06, -0.04, 2.65], ["O", 1.46, 2.52, -1.36], ["O", -1.47, -2.56, -1.36], ["O", -2.95, 0.04, -1.38], ["O", 2.96, 0.01, -1.39], ["O", 1.48, -2.58, -1.36], ["O", -1.5, 2.59, -1.36], ["Zr", -0.06, -3.34, 0.03], ["Zr", -2.91, 1.67, 0.05], ["Zr", 2.93, 1.66, 0.04], ["Pb", 2.92, -1.74, 1.57], ["Pb", 0.09, 3.49, 1.51], ["O", 1.59, -0.77, 3.42]], "-1, not settled": [["O", 0.95, -0.15, 1.38], ["O", 0.9, 1.28, -0.64], ["O", -1.81, 1.72, -1.1], ["Zr", -2.66, 0.57, 0.47], ["O", -1.79, -0.46, 2.06], ["Zr", 2.85, 0.69, 0.53], ["O", 2.76, -1.01, -0.8], ["Pb", -0.06, 2.46, 1.95], ["Ti", -0.32, 2.44, -2.0], ["Ti", -0.28, -1.06, 3.02], ["O", -0.08, 0.78, -3.15], ["O", -0.07, -2.66, 1.87], ["O", -3.18, -1.01, -0.84], ["O", 2.55, 2.35, 1.65], ["Pb", 2.4, 0.78, -2.98], ["O", 1.28, -2.01, -3.1]]}}}, "notes": {"on all the methods": ["Charges from +3 to −1 were calculated, in a supercell of 60 atoms whose images lie 10.0 Å apart. There, at one mean-value k-point, away from Γ, VASP relaxed 95 defect structures with PBEsol, and then, with r²SCAN, the best at each charge that the defect held. A relaxation stops, often at its first step in the second functional, once it is predicted to gain under 4 meV more in the first or 8 meV in the second (16 after its first step), and that gain is counted. One that runs out of steps may have up to 50 meV left. The size correction (after Kumagai and Oba) uses a static permittivity of 30 to 177 by axis. Of the structures in PBEsol, 36 began from random distortions on the reported site, at charges of +3, +1 and −1, and ten of these came to no usable end. Where PBEsol left other forms near the best there, the lowest few were relaxed in r²SCAN too. Last, eleven in PBEsol began from the best structure of a nearby charge. That stage, with its finds carried to nearby charges, lowered the first supercell's own state by 1.37 eV at +3. Since the first supercell's size can decide between close structures, two more of them, at a charge of −1, were relaxed in r²SCAN in a larger one too. So was one that came of relaxing a winner's structure at a nearby charge in the first supercell, at a charge of +1. For the charge −1 such a structure lies 0.11 eV (3% of HSE06's gap) below the earlier choice there, and 0.06 eV above it in the first supercell. It takes that one's place in both cells. A structure that was replaced didn't go on to the hybrids, in which it could be the lower. Each of two sites of Pb had its own search through the charges. The numbers here are for the site Pb1, on which the defect costs least in r²SCAN, to within 0.05 eV, at a charge of 0.", "At a charge of +3 the search's last stage found a form 0.3 eV lower in PBEsol. It isn't counted, since it moved atoms too far out for this cell, may have distorted the crystal as a whole, or didn't settle in r²SCAN, so such a state isn't ruled out, and the energy and levels at that charge may be off by as much.", "The levels on the other site are only for information, and are from r²SCAN's energies in the first supercell, counted from HSE06's valence-band top. On Pb2 it costs 0.51 eV more in mid-gap, and has (+1/0) at 3.27 eV; (0/−1) at 3.29 eV.", "Only the nearest neighbours are listed, so longer bonds may be left out.", "An element's sites are numbered in the order in which the structure lists them.", "Every value leaves out spin–orbit coupling, which in r²SCAN narrows the host's gap by 0.03 eV (1%).", "The host was relaxed with its symmetry kept. On a coarser k-mesh that both codes took, VASP's gap with the supercell's PAW files differs from our DFT code's in HSE06 by −0.056 eV (−1.4%), and in DD-RSH-CAM by +0.013 eV (+0.3%). The conduction-band bottom is set by our DFT code's gap, so depths below it from VASP's cells would change by as much against VASP's own.", "DD-RSH-CAM's share of exact exchange comes from the electronic permittivity in r²SCAN, and wasn't made self-consistent. Fitted to the screening in the random-phase approximation on r²SCAN's bands, its inverse range is 1.40 Å⁻¹.", "The search can still miss a lower structure. In 91 settled defects of a random sample, twelve further random starting structures at each charge that they held lowered the least energy at some Fermi level by over 0.1 eV in 11, in r²SCAN's first supercell. The median of those falls was 0.4 eV (17% of the gap), and the largest 1.9 eV. Counting unstable charges too, 27 of 424 states fell by over 0.1 eV. This record's values include no such further random structures.", "To scale any error here, 0.1 eV is 2.6% of this crystal's gap in HSE06. The tests and other runs of ours that the methods' notes cite mostly used earlier builds of the programs."], "on r²SCAN": ["Aligned by the mean electrostatic potential, HSE06's valence-band top lies 0.43 eV below r²SCAN's, and its conduction-band bottom 0.46 eV above r²SCAN's, whose gap is 2.99 eV with the supercell's settings. Unless it is said below, a deep level stays put while those edges move, so its depth changes by that edge's shift.", "With r²SCAN, VASP also relaxed the states that are stable or nearly so in a larger supercell, of 130 atoms whose images lie 12.8 Å apart, and corrected them likewise. That changed their energies by −0.10 eV at +3, −0.08 eV at +2, −0.06 eV at +1, 0.00 eV at 0 with the electron trapped, −0.06 eV at 0 with the electron trapped in another way and −0.04 eV at −1. The results include those changes, while the structures and the relaxation that follows a capture are the first cell's. Any other charge takes the change of the nearest one that was repeated without a trapped carrier, or of that one's earlier structure where the larger cell chose another. Counting from the valence-band top, and with the structures that the larger cell chose, the first cell alone gave (+3/+1) at 1.89 eV; (+1/0) at 3.39 eV; (0/−1) unsettled at 3.72 eV. Not all of that is settled.", "The charges' crossing (+1/−1) lies 3.56 eV above the valence-band top.", "At a charge of +1, it has 3 O at 1.64 Å, where Pb had 9 O at 2.44 to 2.92 Å (of which 6 O are now 3.23 to 3.29 Å away), and lies 0.8 Å off the site. At a charge of −1, it has 4 O at 1.68 to 3.04 Å, where Pb had 9 O at 2.44 to 2.92 Å (of which 5 O are now 2.76 to 3.96 Å away), and lies 1.1 Å off the site. At a charge of +3, it has 4 O at 1.51 to 1.58 Å, where Pb had 9 O at 2.44 to 2.92 Å (of which 5 O are now 3.15 to 4.02 Å away), and lies 1.1 Å off the site, and 2 O atoms have moved 1.2 to 1.4 Å towards the defect's site. At a charge of 0 the defect has the localised electron. 84% of its orbital is on one Ti. The Ti's 6 bonds to O, of 1.81 to 2.27 Å, change by between −0.02 and +0.16 Å.", "These energies put the crystal 31 meV per atom above its competing phases of other formulas, so it is taken as level with them, which narrows the chemical potentials' range or fixes them.", "The following capture's numbers are only for information, and aren't settled, since the energy of one of its two charges isn't. At a charge of 0 the defect can capture a hole from the valence-band top, which frees 3.42 eV. The atoms then move, by 4.3 amu^½ Å in mass-weighted distance, and give 0.98 eV to phonons, so the emission peaks at 2.45 eV. Of that relaxation, 0.27 eV is the correction for the cell's size, mostly for the ions' polarisation beyond it. The motion and its forces are only those within the cell. By the forces that set off that motion, the phonons' mean energy is 72 meV, and so the Huang–Rhys factor is 14. That makes the band 0.62 eV wide at half its height in the cold, and 0.66 eV at 300 K. The two states' parabolas cross 1.5 eV up, which is the classical barrier to capture without light. Any error in HSE06's gap passes into these energies.", "At a charge of +3 a lower form was found that couldn't be counted, so its energy and levels aren't settled. That charge may be the lowest in mid-gap, so the energy there isn't settled. An electron traps itself beside it by 0.46 eV, and in the perfect crystal by 0.39 eV, so the defect hardly binds it, and the energy and levels at a charge of 0 aren't counted.", "These numbers aren't settled, and are only for information. The charges that came out stable are +3, +1, 0 and −1. With the Fermi level at the valence-band top, the formation energy came out at −2.63 eV at a charge of +3 and 4.60 eV at 0. A localised carrier's energy is from an orbital of the distorted cell without it, and moves with its band edge from r²SCAN to HSE06. Counted from the valence-band top, the runs put the level (+3/+1) at 1.91 eV, the level (+1/0) at 3.42 eV and the level (0/−1) at 3.70 eV. In mid-gap the formation energy came out at 3.12 eV.", "With the Fermi level at the valence-band top, the formation energy is 0.59 eV at a charge of +2. By these runs that charge is never stable.", "O₂ is taken as no richer than at 1000 K and 1 bar, and all else is at 0 K.", "In such a compound of Pb and Ti, HSE06's gap may be too wide as well as too narrow, and the levels' depths err with it. The edges' error also passes into the formation energies of charged states, and of those with a shallow or localised carrier.", "The chemical potentials rest on energies at 0 K in r²SCAN, by our DFT code, of the elements, the host and any competing phases, each relaxed within its symmetry and searched for lower magnetic states in small cells. Those phases were picked from lists of known and predicted crystals by earlier calculations and learned potentials' estimates, so one may have been missed. Unmeasured cells that seem to be only the host with a little of the guest weren't counted."], "on HSE06": ["Our DFT code then relaxed the perfect cell and seven of the defect's structures in HSE06, on the same lattice. The perfect cell's atoms moved by up to 0.04 Å, which gained 0.07 eV, and the defect's structures were given the same moves beforehand. The valence-band top and the gap of 3.92 eV are HSE06's by our DFT code for the crystal's own cell, whose atoms were relaxed likewise, but on a k-mesh and with its symmetry kept. That widened the gap by 0.04 eV.", "The study in r²SCAN has these doubts. At a charge of +3 a lower form was found that couldn't be counted, so its energy and levels aren't settled. That charge may be the lowest in mid-gap, so the energy there isn't settled. An electron traps itself beside it by 0.46 eV, and in the perfect crystal by 0.39 eV, so the defect hardly binds it, and the energy and levels at a charge of 0 aren't counted. The hybrid started only from its structures and what those became in the other hybrid, so a level beside a charge of +3 and 0 isn't settled here either.", "At each structure's end our DFT code searched for a lower electronic state, with the net spin free. The atoms were held in that search, so it can miss a state that is lower only once they have moved. For the states that count it found none more than 0.03 eV lower.", "At a charge of +3 the defect was also relaxed from the structure and spin that it has in DD-RSH-CAM, which gave no clearly lower state that it holds tightly.", "With r²SCAN, VASP also relaxed the states that are stable or nearly so in a larger supercell, of 130 atoms whose images lie 12.8 Å apart, and corrected them likewise. That changed their energies by −0.10 eV at +3, −0.08 eV at +2, −0.06 eV at +1, −0.06 eV at 0 and −0.04 eV at −1. HSE06 wasn't run in that cell, and its energies at those charges are given the same changes. Any other charge takes the change of the nearest one that was repeated without a trapped carrier, or of that one's earlier structure where the larger cell chose another. Where its own electron is spread and not trapped, that state takes the change of the one without it.", "As the Fermi level rises through the gap, the defect's charge seems to go from +3 to +1, then 0. (+3/+1) isn't settled, and came out 2.00 eV above the valence-band top and 1.92 eV below the conduction-band bottom. It takes more than one electron at once (negative U), and there the charge +2 lies 1.41 eV higher. (+1/0) isn't settled, and came out 3.39 eV above the valence-band top and 0.53 eV below the conduction-band bottom. No negative state was found to be stable in the gap (though the crossing (0/−1) lies only 0.16 eV inside the conduction band).", "Counting from the valence-band top, the study from r²SCAN's energies, in HSE06's gap of 3.88 eV on r²SCAN's structure, has (+3/+1) at 1.91 eV; (+1/0) at 3.42 eV; (0/−1) unsettled at 3.70 eV. That study's energy at a charge of 0 isn't plain r²SCAN's, whose self-interaction tends to spread a carrier. The trapped electron's energy is taken from its orbital, as calculated in the same structure without that carrier. Not all of that study's levels are settled.", "At a charge of +1, it has 3 O at 1.65 Å, where Pb had 3 O at 2.40 Å, and lies 0.8 Å off the site. At a charge of 0, with one unpaired electron and 83% of the atoms' spin on one Ti, it has 3 O at 1.65 Å, where Pb had 3 O at 2.40 Å, and lies 0.8 Å off the site. At a charge of +3, it has 4 O at 1.51 to 1.58 Å, where Pb had 3 O at 2.40 Å, and lies 1.1 Å off the site, and 2 O atoms have moved 1.2 to 1.4 Å towards the defect's site.", "At a charge of −1 it can rearrange, but the best such structure that was found misses being stable by 0.16 eV where it comes nearest: it has 2 O at 1.69 Å, where Pb had 3 O at 2.40 Å (of which 2 O are now 2.76 to 3.25 Å away), and lies 1.1 Å off the site.", "The defect's own relaxation in HSE06 gained 0.16 eV at +3, 0.06 eV at +2, 0.06 eV at +1, 0.08 eV at 0 and 0.10 eV at −1. With self-interaction taken out, the study in r²SCAN traps an electron 0.46 eV from the conduction-band bottom, at a charge of 0. Methods can differ by half an eV or more on such a carrier, even on one structure.", "The following capture's numbers are only for information, and aren't settled, since its level isn't. At a charge of 0 the defect can capture a hole from the valence-band top, which frees 3.39 eV. The atoms then move, by 4.4 amu^½ Å in mass-weighted distance, and give 1.26 eV to phonons, so the emission peaks at 2.13 eV. Of that relaxation, 0.27 eV is the correction for the cell's size, mostly for the ions' polarisation beyond it. The motion and its forces are only those within the cell. By the forces that set off that motion, the phonons' mean energy is 75 meV, and so the Huang–Rhys factor is 17. That makes the band 0.73 eV wide at half its height in the cold, and 0.77 eV at 300 K. The two states' parabolas cross 0.90 eV up, which is the classical barrier to capture without light. Any error in HSE06's gap passes into these energies.", "In such a compound of Pb and Ti, HSE06's gap may be too wide as well as too narrow, and the levels' depths err with it."], "on DD-RSH-CAM": ["Our DFT code then relaxed the perfect cell and seven of the defect's structures in DD-RSH-CAM, on the same lattice. The perfect cell's atoms moved by up to 0.06 Å, which gained 0.17 eV, and the defect's structures were given the same moves beforehand. The valence-band top and the gap of 4.42 eV are DD-RSH-CAM's by our DFT code for the crystal's own cell, whose atoms were relaxed likewise, but on a k-mesh and with its symmetry kept. That widened the gap by 0.05 eV. DD-RSH-CAM's share of exact exchange falls from 100% at short range to 16% at long range, which is the inverse of the crystal's electronic permittivity, and is half way between at 0.3 Å. Where a band edge is made of d levels whose shell isn't full, DD-RSH-CAM's gap can be far too wide: by 1 to 3 eV in the monoxides from MnO to NiO (Liu et al., 2020, J. Phys.: Condens. Matter 32, 015502). In our tests it is 0.7 eV too wide in TiO₂, whose shell is empty, and in LiCoO₂, whose cobalt has no moment, it is 6.5 eV where HSE06 gives 4.2.", "The study in r²SCAN has these doubts. At a charge of +3 a lower form was found that couldn't be counted, so its energy and levels aren't settled. That charge may be the lowest in mid-gap, so the energy there isn't settled. An electron traps itself beside it by 0.46 eV, and in the perfect crystal by 0.39 eV, so the defect hardly binds it, and the energy and levels at a charge of 0 aren't counted. The hybrid started only from its structures and what those became in the other hybrid, so a level beside a charge of +3 and 0 isn't settled here either.", "At each structure's end our DFT code searched for a lower electronic state, with the net spin free. The atoms were held in that search, so it can miss a state that is lower only once they have moved. For the states that count it found none more than 0.03 eV lower.", "At a charge of +3 the defect was also relaxed from the structure and spin that it has in HSE06, which gave no clearly lower state that it holds tightly.", "With r²SCAN, VASP also relaxed the states that are stable or nearly so in a larger supercell, of 130 atoms whose images lie 12.8 Å apart, and corrected them likewise. That changed their energies by −0.10 eV at +3, −0.08 eV at +2, −0.06 eV at +1, −0.06 eV at 0 and −0.04 eV at −1. DD-RSH-CAM wasn't run in that cell, and its energies at those charges are given the same changes. Any other charge takes the change of the nearest one that was repeated without a trapped carrier, or of that one's earlier structure where the larger cell chose another. Where its own electron is spread and not trapped, that state takes the change of the one without it.", "As the Fermi level rises through the gap, the defect's charge seems to go from +3 to +1, then 0. (+3/+1) isn't settled, and came out 2.41 eV above the valence-band top and 2.01 eV below the conduction-band bottom. It takes more than one electron at once (negative U), and there the charge +2 lies 1.40 eV higher. (+1/0) isn't settled, and came out 3.42 eV above the valence-band top and 1.00 eV below the conduction-band bottom. No negative state was found to be stable in the gap (though the crossing (0/−1) lies only 0.36 eV inside the conduction band).", "Counting from the valence-band top, the study from r²SCAN's energies, in HSE06's gap of 3.9 eV, has (+3/+1) at 1.91 eV; (+1/0) at 3.42 eV; (0/−1) unsettled at 3.70 eV. That puts (+3/+1) 1.97 eV and (+1/0) 0.46 eV below HSE06's conduction-band bottom. That study's energy at a charge of 0 isn't plain r²SCAN's, whose self-interaction tends to spread a carrier. The trapped electron's energy is taken from its orbital, as calculated in the same structure without that carrier. Not all of that study's levels are settled.", "At a charge of +1, it has 3 O at 1.63 Å, where Pb had 3 O at 2.38 Å, and lies 0.8 Å off the site. At a charge of 0, with one unpaired electron and 84% of the atoms' spin on one Ti, it has 3 O at 1.63 Å, where Pb had 3 O at 2.38 Å, and lies 0.8 Å off the site. At a charge of +3, it has 4 O at 1.50 to 1.56 Å, where Pb had 3 O at 2.38 Å, and lies 1.1 Å off the site, and 2 O atoms have moved 1.1 to 1.4 Å towards the defect's site.", "At a charge of −1 it can rearrange, but the best such structure that was found misses being stable by 0.36 eV where it comes nearest: it has 2 O at 1.67 Å, where Pb had 3 O at 2.38 Å (of which 2 O are now 2.77 to 3.27 Å away), and lies 1.1 Å off the site.", "The defect's own relaxation in DD-RSH-CAM gained 0.56 eV at +3, 0.12 eV at +2, 0.10 eV at +1, 0.14 eV at 0 and 0.24 eV at −1. With self-interaction taken out, the study in r²SCAN traps an electron 0.46 eV from the conduction-band bottom, at a charge of 0. Methods can differ by half an eV or more on such a carrier, even on one structure.", "The following capture's numbers are only for information, and aren't settled, since its level isn't. At a charge of 0 the defect can capture a hole from the valence-band top, which frees 3.42 eV. The atoms then move, by 4.7 amu^½ Å in mass-weighted distance, and give 1.29 eV to phonons, so the emission peaks at 2.13 eV. Of that relaxation, 0.28 eV is the correction for the cell's size, mostly for the ions' polarisation beyond it. The motion and its forces are only those within the cell. By the forces that set off that motion, the phonons' mean energy is 75 meV, and so the Huang–Rhys factor is 17. That makes the band 0.73 eV wide at half its height in the cold, and 0.77 eV at 300 K. The two states' parabolas cross 0.88 eV up, which is the classical barrier to capture without light. Any error in DD-RSH-CAM's gap passes into these energies."]}, "run_times": ["HSE06 single point, with a search for lower states, in our DFT code, 2 runs (60 atoms): 198 to 232 s each on 8 vCPUs (AMD EPYC, Intel Xeon).", "HSE06 relaxation, with a search for lower states, in our DFT code, 8 runs (60 atoms): 218 to 2,349 s each on 8 vCPUs (AMD EPYC, Intel Xeon).", "HSE06 band edges of the host in our DFT code (10 atoms): 26 s on 16 vCPUs (AMD EPYC).", "HSE06 relaxation of the host's own cell in our DFT code (10 atoms): 149 s on 8 vCPUs (Intel Xeon).", "HSE06 band edges of the host in our DFT code (10 atoms): 80 s on 8 vCPUs (Intel Xeon).", "DD-RSH-CAM single point, with a search for lower states, in our DFT code, 2 runs (60 atoms): 233 to 562 s each on 8 vCPUs (AMD EPYC, Intel Xeon).", "DD-RSH-CAM relaxation, with a search for lower states, in our DFT code, 9 runs (60 atoms): 348 to 3,670 s each on 8 vCPUs (AMD EPYC, Intel Xeon).", "DD-RSH-CAM band edges of the host in our DFT code (10 atoms): 46 s on 16 vCPUs (AMD EPYC).", "DD-RSH-CAM relaxation of the host's own cell in our DFT code (10 atoms): 126 s on 8 vCPUs (AMD EPYC).", "DD-RSH-CAM band edges of the host in our DFT code (10 atoms): 94 s on 8 vCPUs (AMD EPYC).", "HSE06 single point of a reference in our DFT code, 2 runs (1 to 4 atoms): 18 to 20 s each on 8 vCPUs (AMD EPYC).", "r²SCAN single point, with a search for lower states, in our DFT code, 5 runs (60 atoms): 42 to 154 s each on 8 vCPUs (AMD EPYC, Intel Xeon).", "r²SCAN single point of a reference in our DFT code, 2 runs (1 to 4 atoms): 3 to 4 s each on 8 vCPUs (AMD EPYC)."]}